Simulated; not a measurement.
{"material": "amorphous SiO₂/largely crystalline HfO₂ with an oxide layer of 75% Ho and 25% Ti", "family": "dipole layers between amorphous silica and largely crystalline hafnia", "design": {"dopant": "Ti", "codopant": "Ho", "share": 75}, "added_cations_1e14_per_cm2": {"Ho": 5.44, "Ti": 1.81}, "method": "Learned potentials made this structure. NEP89 quenched the two films, and PET-MAD relaxed them, and then, with every mass set to 25 u, melted the middle of the stack at 5000 K, held it at 3200 K for 4.5 ps, cooled it to 1400 K in 9 ps and then to 100 K, and relaxed it. r²SCAN in our DFT code at 500 eV (PAW, Γ point, dipole correction) then relaxed it for up to 12 steps, towards 0.12 eV/Å. Atoms tagged 0 stayed where the potentials put them, and those tagged 2 moved as one body. The undoped stacks' and crystalline oxides' values were calculated beforehand in our DFT code, with the same PAW files. A threshold shift is the vacuum step of a blank, which is the same stack with a layer of HfO₂, less this stack's. The learned potential is poor for open 4f shells, so it melted Y in place of Ho, and only the DFT relaxation tells the two apart. There Ho is trivalent, with its 4f electrons held in the core, so their levels are left out of the gap.", "check_against_measurements": "This method missed its check: for six elements, differences between mean shifts were 0.32 V off, where 0.25 was allowed and predicting no change gives 0.44. That supports a large change's direction, and not its size. The other quantities are unchecked. No measured shift was compared for Ho. Measured with Ti alone, in other stacks: about +0.25 V for 1 nm of its oxide (Maeng et al., Applied Physics Letters 96, 082905, 2010).", "limits": "There is no silicon channel, gate metal or fixed charge, and the layer was put at the interface by hand. The potentials have no explicit long-range electrostatics. PET-MAD's energies favour large dipoles more than r²SCAN's do, so it probably exaggerates differences between layers. The slab's free faces can set its gap. The melt's height is fixed by an assumed volume for each oxide, which the added thickness mostly repeats.", "note": "This is one small glass. Its step scatters from glass to glass by 0.6 to 1.2 V, depending on the layer, so only the mean of many is a prediction. A state's shares are as our DFT code divides it among the atoms, and another division would give other shares.", "caution": "Some of these results are doubtful; see the notes after them.", "zero_of_the_shifts": "The blank only adds HfO₂ to HfO₂, which should shift nothing, yet its vacuum step lies 0.26 ± 0.05 V from that of the stack with no layer, for an unknown cause. So the zero of these shifts is unsure by about that much, and those from the blank were mostly more negative than the measured ones. This layer's mean shift is negative from the blank and positive from the stack with no layer, so the calculation doesn't show which way it moves a threshold.", "threshold_shift_of_all_cells_V": {"mean": -0.199, "standard_error": 0.074, "cells": 127, "mean_from_the_stack_with_no_layer": 0.061}, "r2SCAN": {"vacuum_step_hafnia_less_silica_eV": -1.142, "slab_gap_eV": 3.776, "highest_filled_state_shares": {"O": 0.95, "Si": 0.0, "Hf": 0.01, "Ho": 0.03, "Ti": 0.01}, "lowest_empty_state_shares": {"O": 0.22, "Si": 0.01, "Hf": 0.02, "Ho": 0.02, "Ti": 0.73}, "threshold_shift_V": 0.126, "largest_force_left_eV_per_angstrom": 0.913, "dopants": {"Ho": {"effective_coordination_number": 4.53, "oxygen_bond_angstrom": 2.197, "share_of_its_oxygens_on_Si": 0.5, "share_of_its_oxygens_on_Hf": 0.36}, "Ti": {"effective_coordination_number": 3.98, "oxygen_bond_angstrom": 1.852, "share_of_its_oxygens_on_Si": 0.33, "share_of_its_oxygens_on_Hf": 0.44}}, "Si_O_Si_bridges": 43, "oxygens_on_one_Si": 10, "O_O_bonds": 0}, "structure_from_the_learned_potentials": {"cell_angstrom": [10.5, 10.5, 29.0], "elements": "O Si O O O Si Si Si Si O O Si O O O O Si O O O O O O Si O Si O O O O O Si O O O O Si O O Si O O Si O Si Si O O O Si Si Si Si O Si Si O Si O O O Si Si O O O O O O O O O O Hf O O O Hf Hf Hf O O O Hf O O O O Hf Hf Hf Hf O Hf Hf O O O O O Hf Hf O O O Hf Hf Hf O O O O O O O Hf O O O O O O O Hf O O Hf Hf Hf O O Hf O O O O Hf O O O O O O Hf Ho O Ho Ti O Ho Ho O Ho O O O Ti O O O O O Ho O O", "tags": "100111011111110000011000110101110111101010111000010100011101000001110001222211122121211111112122112221212221222211121112211212122111221122112212111111111111111111111", "positions_angstrom": [[4.936, 9.649, 12.153], [4.524, 10.298, 5.864], [1.972, 4.996, 6.41], [3.562, 0.04, 9.965], [2.094, 5.224, 10.738], [4.556, 2.839, 12.173], [3.104, 3.962, 6.98], [1.154, 4.402, 11.788], [6.268, 8.734, 12.489], [0.92, 8.325, 10.365], [8.427, 6.232, 12.942], [0.88, 8.922, 11.854], [3.639, 1.455, 12.152], [7.552, 4.854, 10.841], [4.598, 0.019, 7.502], [3.506, 0.895, 5.201], [0.924, 6.164, 6.875], [7.426, 4.479, 6.257], [9.435, 8.549, 8.574], [0.415, 2.857, 14.56], [10.263, 10.168, 11.869], [1.912, 10.171, 6.806], [0.801, 6.593, 8.444], [9.848, 1.529, 6.208], [1.496, 4.94, 13.3], [8.837, 5.653, 11.509], [3.828, 8.836, 5.64], [8.527, 1.491, 12.294], [4.62, 3.964, 6.313], [4.142, 3.59, 13.541], [4.375, 6.303, 10.043], [10.367, 7.508, 9.425], [3.237, 8.404, 8.159], [6.081, 2.339, 12.238], [5.371, 8.762, 9.414], [6.826, 6.579, 9.064], [3.69, 10.452, 11.576], [7.57, 10.186, 7.457], [7.704, 3.449, 14.035], [2.565, 8.672, 6.684], [0.696, 7.982, 13.099], [9.697, 3.078, 6.615], [7.306, 2.063, 13.311], [6.159, 7.448, 11.515], [5.668, 7.268, 9.977], [2.15, 1.126, 6.084], [9.974, 0.565, 7.522], [9.91, 5.659, 6.491], [6.497, 2.114, 6.844], [3.518, 4.928, 10.012], [7.138, 0.727, 6.274], [8.698, 0.097, 11.481], [8.919, 4.444, 6.963], [8.658, 4.427, 8.582], [4.135, 9.626, 8.787], [7.28, 5.014, 9.256], [7.635, 9.525, 12.058], [0.919, 4.436, 14.74], [6.092, 4.233, 8.459], [2.254, 9.837, 12.086], [2.488, 2.455, 6.98], [8.942, 10.105, 8.34], [6.124, 3.7, 6.916], [1.508, 7.546, 6.201], [8.492, 1.073, 5.429], [1.42, 2.846, 11.648], [8.664, 0.195, 9.856], [9.333, 6.78, 10.422], [3.309, 4.565, 8.446], [6.03, 0.002, 5.328], [0.724, 1.404, 5.351], [4.279, 3.749, 10.86], [3.637, 2.837, 21.981], [5.387, 3.954, 22.262], [0.14, 5.364, 21.78], [5.38, 5.324, 23.731], [1.947, 6.754, 19.697], [7.177, 0.435, 19.645], [7.129, 5.679, 19.638], [7.14, 1.371, 23.372], [7.137, 0.114, 21.79], [1.461, 1.534, 17.178], [1.886, 0.074, 23.744], [5.404, 3.0, 18.432], [7.134, 8.088, 21.973], [5.41, 9.533, 20.075], [1.856, 9.45, 20.13], [2.278, 0.868, 14.76], [1.892, 8.228, 18.249], [3.596, 0.45, 19.765], [0.142, 5.593, 19.596], [1.996, 3.082, 18.441], [3.625, 5.364, 21.781], [8.734, 3.039, 18.316], [8.89, 3.952, 22.265], [8.883, 5.327, 23.732], [1.75, 1.554, 19.827], [5.424, 4.261, 20.082], [8.892, 0.075, 23.742], [5.387, 0.075, 23.745], [5.384, 9.205, 22.272], [3.692, 5.702, 19.645], [3.634, 0.113, 21.788], [3.461, 9.721, 18.192], [0.139, 2.837, 21.983], [3.63, 6.616, 23.366], [1.887, 3.955, 22.269], [0.169, 0.215, 19.706], [0.138, 0.115, 21.784], [0.133, 8.089, 21.976], [5.391, 2.517, 23.792], [1.879, 7.768, 23.796], [8.843, 4.245, 20.095], [5.37, 6.818, 19.92], [5.408, 1.534, 19.97], [3.638, 1.368, 23.372], [7.144, 4.364, 18.038], [8.913, 6.736, 19.784], [10.219, 5.431, 15.218], [1.89, 2.517, 23.799], [5.385, 7.765, 23.794], [0.156, 9.529, 18.073], [6.927, 0.892, 14.354], [7.132, 6.618, 23.361], [0.152, 4.035, 18.218], [7.13, 5.363, 21.776], [5.454, 8.351, 18.433], [8.885, 9.205, 22.268], [0.139, 1.366, 23.372], [9.065, 1.501, 19.616], [0.152, 6.999, 17.98], [8.909, 8.176, 18.28], [7.141, 2.838, 21.978], [8.88, 7.767, 23.793], [7.242, 9.657, 18.06], [1.908, 4.268, 20.139], [1.883, 9.205, 22.269], [3.632, 8.088, 21.982], [3.708, 1.831, 18.262], [3.834, 7.136, 17.874], [1.884, 5.325, 23.743], [8.888, 2.518, 23.799], [8.896, 9.467, 20.091], [0.133, 6.619, 23.366], [7.232, 9.715, 15.609], [6.2, 8.346, 14.053], [4.151, 7.49, 15.567], [0.232, 1.396, 15.818], [3.646, 4.337, 18.163], [8.004, 5.358, 14.767], [0.169, 8.115, 15.179], [7.06, 7.127, 18.109], [1.173, 1.301, 12.99], [5.144, 5.547, 15.385], [2.126, 8.228, 16.144], [4.838, 2.706, 16.245], [4.116, 4.061, 15.294], [10.209, 10.383, 14.973], [10.075, 4.631, 11.566], [2.277, 4.404, 15.705], [9.311, 2.057, 16.686], [5.198, 9.153, 16.411], [3.561, 0.66, 16.348], [8.715, 8.132, 16.174], [7.033, 1.834, 18.138]]}, "structure_after_r2SCAN": {"cell_angstrom": [10.5, 10.5, 29.0], "elements": "O Si O O O Si Si Si Si O O Si O O O O Si O O O O O O Si O Si O O O O O Si O O O O Si O O Si O O Si O Si Si O O O Si Si Si Si O Si Si O Si O O O Si Si O O O O O O O O O O Hf O O O Hf Hf Hf O O O Hf O O O O Hf Hf Hf Hf O Hf Hf O O O O O Hf Hf O O O Hf Hf Hf O O O O O O O Hf O O O O O O O Hf O O Hf Hf Hf O O Hf O O O O Hf O O O O O O Hf Ho O Ho Ti O Ho Ho O Ho O O O Ti O O O O O Ho O O", "tags": "100111011111110000011000110101110111101010111000010100011101000001110001222211122121211111112122112221212221222211121112211212122111221122112212111111111111111111111", "positions_angstrom": [[5.064, 9.663, 12.158], [4.524, 10.298, 5.864], [1.972, 4.996, 6.41], [3.684, 0.093, 9.973], [2.142, 5.3, 10.777], [4.557, 2.926, 12.117], [3.104, 3.962, 6.98], [1.187, 4.447, 11.802], [6.442, 8.748, 12.374], [0.983, 8.46, 10.227], [8.566, 6.286, 12.948], [0.949, 9.023, 11.726], [3.727, 1.458, 12.192], [7.588, 4.939, 10.838], [4.598, 0.019, 7.502], [3.506, 0.895, 5.201], [0.924, 6.164, 6.875], [7.426, 4.479, 6.257], [9.435, 8.549, 8.574], [0.626, 2.747, 14.431], [10.406, 10.333, 11.765], [1.912, 10.171, 6.806], [0.801, 6.593, 8.444], [9.848, 1.529, 6.208], [1.432, 5.011, 13.327], [8.905, 5.686, 11.514], [3.828, 8.836, 5.64], [8.518, 1.562, 12.25], [4.62, 3.964, 6.313], [4.066, 3.73, 13.427], [4.446, 6.303, 10.032], [10.402, 7.546, 9.408], [3.237, 8.404, 8.159], [6.092, 2.488, 12.139], [5.397, 8.763, 9.345], [6.875, 6.574, 8.963], [3.818, 10.465, 11.57], [7.57, 10.186, 7.457], [7.775, 3.553, 13.92], [2.565, 8.672, 6.684], [0.699, 7.99, 12.866], [9.697, 3.078, 6.615], [7.304, 2.204, 13.215], [6.315, 7.516, 11.364], [5.73, 7.27, 9.876], [2.15, 1.126, 6.084], [9.974, 0.565, 7.522], [9.91, 5.659, 6.491], [6.497, 2.114, 6.844], [3.524, 4.964, 9.993], [7.138, 0.727, 6.274], [8.81, 0.202, 11.445], [8.919, 4.444, 6.963], [8.658, 4.427, 8.582], [4.135, 9.626, 8.787], [7.288, 5.008, 9.253], [7.816, 9.575, 12.074], [0.942, 4.337, 14.729], [6.092, 4.233, 8.459], [2.384, 9.824, 12.054], [2.488, 2.455, 6.98], [8.942, 10.105, 8.34], [6.124, 3.7, 6.916], [1.508, 7.546, 6.201], [8.492, 1.073, 5.429], [1.517, 2.898, 11.656], [8.674, 0.232, 9.831], [9.414, 6.833, 10.447], [3.309, 4.565, 8.446], [6.03, 0.002, 5.328], [0.724, 1.404, 5.351], [4.259, 3.73, 10.759], [4.044, 3.295, 21.454], [5.794, 4.411, 21.735], [0.547, 5.822, 21.253], [5.787, 5.782, 23.204], [2.342, 7.19, 19.208], [7.607, 0.85, 19.139], [7.528, 6.055, 19.126], [7.546, 1.828, 22.844], [7.544, 0.572, 21.262], [1.457, 1.773, 17.319], [2.292, 0.532, 23.216], [5.78, 3.391, 17.931], [7.541, 8.546, 21.445], [5.838, 9.972, 19.586], [2.222, 9.905, 19.556], [2.514, 0.985, 14.866], [2.302, 8.64, 17.766], [3.95, 0.908, 19.232], [0.541, 6.007, 19.087], [2.343, 3.484, 17.955], [4.032, 5.822, 21.253], [9.132, 3.426, 17.762], [9.297, 4.41, 21.738], [9.29, 5.785, 23.205], [2.266, 2.054, 19.554], [5.821, 4.693, 19.541], [9.299, 0.533, 23.214], [5.794, 0.533, 23.218], [5.791, 9.663, 21.745], [4.085, 6.105, 19.112], [4.041, 0.571, 21.261], [3.874, 10.144, 17.656], [0.546, 3.295, 21.455], [4.037, 7.073, 22.838], [2.294, 4.413, 21.741], [0.636, 0.761, 19.121], [0.545, 0.573, 21.257], [0.54, 8.547, 21.448], [5.798, 2.975, 23.264], [2.286, 8.226, 23.268], [9.166, 4.655, 19.554], [5.753, 7.233, 19.472], [5.737, 1.967, 19.427], [4.045, 1.826, 22.844], [7.53, 4.771, 17.427], [9.32, 7.143, 19.32], [10.129, 5.114, 15.281], [2.296, 2.975, 23.272], [5.792, 8.223, 23.266], [0.526, 9.929, 17.454], [6.786, 1.057, 14.245], [7.539, 7.076, 22.834], [0.512, 4.391, 17.816], [7.536, 5.821, 21.249], [5.853, 8.737, 18.016], [9.292, 9.663, 21.741], [0.546, 1.824, 22.845], [9.446, 1.948, 19.144], [0.558, 7.387, 17.483], [9.304, 8.579, 17.87], [7.548, 3.296, 21.451], [9.287, 8.225, 23.265], [7.626, 10.045, 17.539], [2.364, 4.724, 19.591], [2.29, 9.663, 21.742], [4.039, 8.546, 21.454], [4.013, 2.201, 17.646], [4.227, 7.525, 17.449], [2.29, 5.783, 23.215], [9.295, 2.976, 23.271], [9.289, 9.913, 19.545], [0.54, 7.077, 22.838], [7.597, 9.805, 15.208], [6.442, 8.298, 13.906], [4.507, 7.783, 15.207], [0.533, 1.259, 15.74], [4.064, 4.734, 17.566], [8.016, 5.417, 14.759], [0.484, 8.206, 14.952], [7.444, 7.517, 17.679], [1.417, 1.315, 12.979], [5.299, 5.782, 15.053], [2.501, 8.416, 15.685], [5.309, 3.052, 15.806], [4.261, 4.332, 15.163], [10.497, 10.418, 14.6], [10.119, 4.632, 11.486], [2.316, 4.328, 15.695], [9.569, 2.07, 16.338], [5.601, 9.436, 16.001], [4.387, 0.955, 15.826], [9.052, 8.316, 15.825], [7.409, 2.246, 17.673]]}, "notes_on_the_results": {"known_limit": "Where our DFT code holds a lanthanide's 4f shell in the core, it uses pslibrary's PAW files with an added f projector. That projector was set by agreement with VASP, so a repeat in VASP isn't wholly independent. "}, "run_times": ["melt and quench of 2 cells with the learned potential PET-MAD, 64 runs (165 atoms): 2,099 to 6,058 s each on 4 vCPUs (AMD EPYC, Intel Xeon).", "r²SCAN relaxation in our DFT code, 128 runs (165 atoms): 140 to 911 s each on 16 vCPUs (AMD EPYC, Intel Xeon).", "HSE06 single point in our DFT code, 4 runs (165 atoms): 481 to 736 s each on 16 vCPUs (AMD EPYC)."]}